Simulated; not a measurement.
{"formula": "Zn3WN4", "space_group": "Pmn2_1", "property": "point defect", "of": {"defect": "N vacancy", "site": ["N", "2a", 0, 0.1433, 0.6163]}, "method": {"name": "HSE06 supercell at one k-point, with the atoms held where r²SCAN left them after a search in PBEsol, and corrected for its size", "program": "VASP 6.6.1, with our DFT code for the band gap and the permittivities, and pydefect 0.10.1 for the correction", "known_error": "Seven anion vacancies' levels were 0.5 eV from measured ones on average."}, "notes": ["VASP then ran HSE06 on seven of the defect's structures and on the perfect cell, with the atoms held. Those are the states that were stable in r²SCAN or might become so, and the hybrid hasn't tested any other charge. The valence-band top is the perfect cell's highest level, moved by r²SCAN's step from its k-point to the true top, and the gap of 3.8 eV is HSE06's by our DFT code. These values leave out spin–orbit coupling, which hardly changes the ground state's gap.", "The remaining notes are on the crystal's structure and ground state.", "The gap in r²SCAN is typically 20 to 30% too narrow, by our tests."], "caution": "Some of these results are doubtful; see the notes after them.", "values": {"host_band_gap_eV": 3.84, "stable_charges": [2, 1, 0, -1, -2], "further_charges_may_be_stable": true, "transition_levels": [{"charges": "+2/+1", "above_valence_band_eV": 0.49, "below_conduction_band_eV": 3.35}, {"charges": "+1/0", "above_valence_band_eV": 2.43, "below_conduction_band_eV": 1.41}, {"charges": "0/-1", "above_valence_band_eV": 2.79, "below_conduction_band_eV": 1.05}, {"charges": "-1/-2", "above_valence_band_eV": 3.36, "below_conduction_band_eV": 0.48}]}, "structure": {"cell": {"a": 6.514, "b": 5.634, "c": 5.309}, "sites": [["Zn", "2a", 0, 0.1676, 0], ["Zn", "4b", 0.2487, 0.3324, 0.4993], ["W", "2a", 0, 0.83, 0.5], ["N", "2a", 0, 0.1433, 0.6163], ["N", "2a", 0, 0.8292, 0.1498], ["N", "4b", 0.2366, 0.6735, 0.6159]], "relaxed_in": "r²SCAN", "starting_structure": "a calculated one from the Materials Project"}, "ground_state": {"method": "r²SCAN", "program": "our DFT code", "energy_above_hull_meV_per_atom": 0, "magnetic_order": "none"}, "notes_on_the_results": {"notes": ["Charges from +3 to −3 were calculated, in a supercell of 64 atoms whose images lie 10.1 Å apart. There, at one mean-value k-point, away from Γ, VASP relaxed 20 defect structures with PBEsol, and then, with r²SCAN, the best at each charge that the defect held. A relaxation stops, often at its first step in the second functional, once it is predicted to gain under 4 meV more in the first or 8 meV in the second, and that gain is counted. One that runs out of steps may have up to 50 meV left. The size correction (after Kumagai and Oba) uses a static permittivity of 11.4 to 13.6 by axis. Of three sites it is on the one that is lowest at a charge of +3, by 0.14 and 0.15 eV in PBEsol. Its other charges were started only there, and on another site its levels may differ.", "As the Fermi level rises through the gap, the defect's charge seems to go from +2 to +1, then 0, then −1, then −2. (+2/+1) lies 0.49 eV above the valence-band top and 3.35 eV below the conduction-band bottom. (+1/0) lies 2.43 eV above the valence-band top and 1.41 eV below the conduction-band bottom. (0/−1) lies 2.79 eV above the valence-band top and 1.05 eV below the conduction-band bottom. (−1/−2) lies 3.36 eV above the valence-band top and 0.48 eV below the conduction-band bottom.", "Counting from the valence-band top, the study from r²SCAN's energies, in the same gap, has (+2/+1) at 0.58 eV; (+1/0) at 2.37 eV; (0/−1) at 2.75 eV; (−1/−2) at 3.27 eV; (−2/−3) at 3.80 eV.", "At a charge of +2, with one unpaired electron and 70% of the atoms' spin on one W, its nearest W (at first 1.87 Å away) moves by under 0.05 Å on average, and its 3 nearest Zn (at first 2.04 Å away) move about 0.35 Å outwards. At a charge of +1, its nearest W (at first 1.87 Å away) moves about 0.05 Å inwards, and its 3 nearest Zn (at first 2.04 Å away) move about 0.05 Å inwards. At a charge of 0, with one unpaired electron and 56% of the atoms' spin on one W, its nearest W (at first 1.87 Å away) moves about 0.1 Å inwards, and its 3 nearest Zn (at first 2.04 Å away) move about 0.15 Å inwards. At a charge of −1, its nearest W (at first 1.87 Å away) moves about 0.15 Å inwards, and its 3 nearest Zn (at first 2.04 Å away) move about 0.2 Å inwards. At a charge of −2, with one unpaired electron and 63% of the atoms' spin on one W, its nearest W (at first 1.87 Å away) moves about 0.2 Å inwards, and its 3 nearest Zn (at first 2.04 Å away) move about 0.3 Å inwards.", "At a charge of +3, HSE06 leaves a force of 1.0 eV/Å, net of any in the perfect cell, on an atom of a localised state that misses being stable by 0.30 eV, so that state might gain up to some tenths of an eV by relaxing.", "The study in r²SCAN has these doubts, which the hybrid hasn't tested. A separate search, for the crystal's doping limits, found this defect lower, with a formation energy at the valence-band top of 12.29 eV at a charge of −3, though perhaps on another site. So a stable charge or a level may be missing or wrong here.", "In r²SCAN another spin lay about as low at a charge of −1. The hybrid wasn't run with that spin, so such a charge may be more stable than it seems here.", "HSE06 often makes so wide a gap too narrow, by a few tenths of an eV or, in the widest, by over 2 eV, so levels may lie further from one edge or both than is given, and one just inside the true gap may be missed."]}, "run_times": {"this_property": ["Our DFT code, r²SCAN single point (16 atoms, 48 k-points): 11 s on 4 vCPUs (AMD EPYC).", "Our DFT code, HSE06 single point with band energies (16 atoms, 54 k-points, bands at 6 k-points): 1.8 min on 16 vCPUs (AMD EPYC).", "Our DFT code, r²SCAN single point with band energies (16 atoms, 108 k-points, bands at 4 k-points): 21 s on 4 vCPUs (AMD EPYC).", "Our DFT code, r²SCAN DFPT Γ-point phonons, permittivity and Born charges with their ground state (16 atoms, 48 k-points, further k-points of its own for the field's response): 45 s on 16 vCPUs (AMD EPYC).", "pydefect, finite-size charge corrections, 30 runs: 2 to 4 s each on 4 vCPUs, summing to 72 s.", "Its runs, timed or not, include those on the perfect crystal, and the semilocal search for the defect's structures."]}}